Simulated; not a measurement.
{"material": "amorphous Ge₃₃Sb₂₆Te₃₀S₁₁", "nominal_atomic_percent": {"Ge": 33.0, "S": 11.0, "Sb": 26.0, "Te": 30.0}, "how_its_cells_were_made": "A learned potential (a NEP) cooled 6 melts of about 100 atoms (starting temperature 1200 K) at 0.7 K/ps, under 0.3 GPa, and another, PET-MAD, annealed them. VASP, in r²SCAN+rVV10 without spin, then relaxed each glass's atoms and volume at 0 K. The melts were cooled under a load, which was chosen to bring six trial glasses near their measured densities. So fast a quench leaves more disorder than a real glass has, and the composition may really crystallise or unmix.", "cells": 6, "density": {"method": "The volume that VASP's r²SCAN+rVV10 gave after the learned potential's quench.", "known_error": "It was about 4% under the measured density in 32 chalcogenide glasses and films.", "g_per_cm3": 5.41}, "thermal_conductivity": {"method": "Calculated by the harmonic theory of Allen and Feldman, in r²SCAN+rVV10 without spin, by our plane-wave PAW DFT code. That relaxed each cell's atoms again at its volume, to 0.003 eV/Å, and found its force constants by perturbation theory, at 300 eV and Γ. They were interpolated to 4×4×4 wavevectors. The long-ranged forces of the Born charges are left out in every cell, where the filled and empty levels at that k-point, which may be a defect's, lie within 0.5 eV, and the levels there are smeared by 0.05 eV. A mode's diffusivity sums its couplings to the others by the heat flux, and we gave that sum's delta function a Gaussian's standard deviation of 0.36 to 0.37 meV, which is four spacings of the lower half of the modes. The modes have Bose–Einstein statistics, and the structure is frozen at every temperature. Anharmonicity, the long free paths of sound waves, any electrons' heat and a film's interfaces are left out.", "known_error": "It usually reads low, and it failed its check on changes. For about 35 chalcogenide glasses and films at room temperature, it gave a median of about 0.75 of the measured value, and 0.6 to 1.15 for eight in ten. Most bulk selenides read about 0.7, as did Ge₂Sb₂Te₅, the best-measured film, while one laboratory's films and two Te-rich glasses mostly read high. It followed the changes among bulk Ge–Ga–Se glasses, but among like tellurides it did worse than assuming none. Other temperatures are unchecked, and many such glasses soften or crystallise below 600 K.", "numerical_tests": "In tests on about ten chalcogenide cells, another k-point moved the value at 300 K by up to 4%, and the recommended 500 eV by about 1% at most. Leaving out the Born charges' forces lowered it by 2 to 6%. VASP's force constants, with our own sum, gave 7% more in one cell. Twice the atoms moved GeSe₂'s by −1 ± 3%.", "at_300_k_w_per_m_k": 0.165, "its_standard_error_over_the_cells": 0.004, "by_cell_at_300_k_w_per_m_k": {"1": 0.147, "2": 0.172, "3": 0.179, "4": 0.161, "5": 0.164, "6": 0.165}, "thermal_diffusivity_at_300_k_mm2_per_s": 0.124, "by_temperature_w_per_m_k": {"100 K": 0.153, "150 K": 0.16, "200 K": 0.163, "250 K": 0.164, "300 K": 0.165, "400 K": 0.166, "500 K": 0.166, "600 K": 0.166}}, "minimum_thermal_conductivity": {"method": "Cahill and Pohl's formula, for comparison, with the speeds of sound from Voigt's averages of VASP's r²SCAN+rVV10 elastic constants. For those a learned potential proposed how the ions follow a strain.", "known_error": "It reads high. For about 35 chalcogenides, the value at 300 K was a median 1.3 times the measured one, and 1.1 to 2.1 for eight in ten. Such cells' Young's moduli average about 14% under the measured ones, so the speeds are probably a little low.", "longitudinal_and_transverse_speeds_km_per_s": [2.7, 1.49], "at_300_k_w_per_m_k": 0.32, "at_high_temperature_w_per_m_k": 0.33}, "thermodynamics": {"method": "Our harmonic sums over the same r²SCAN+rVV10 modes of our DFT code, at constant volume.", "known_error": "They weren't checked against measurements. They leave out anharmonicity, expansion, the glass transition and the configurational entropy.", "heat_capacity_j_per_g_k": {"100 K": 0.191, "150 K": 0.221, "200 K": 0.234, "250 K": 0.241, "300 K": 0.246, "400 K": 0.25, "500 K": 0.252, "600 K": 0.253}, "vibrational_entropy_at_300_k_j_per_k_and_mole_of_atoms": 43.6, "zero_point_energy_mev_per_atom": 23.5}, "vibrations": {"method": "Our sums over the same harmonic r²SCAN+rVV10 modes and Allen–Feldman diffusivities of our DFT code, with the cells pooled. A participation ratio is 1 where all atoms share a mode's energy equally.", "known_error": "They weren't checked against measurements. In four cells of various glasses, VASP's wavenumbers agreed within about 5 cm⁻¹ (root mean square). So small a cell describes the lowest band poorly, and overstates a localised mode's participation ratio.", "columns": ["per cent of the modes", "their mean diffusivity in mm²/s", "per cent of the conductivity at 300 K", "their mean participation ratio at Γ"], "by_wavenumber_per_cm": {"0 to 20": [1.8, 0.622, 9.3, 0.34], "20 to 40": [8.7, 0.317, 23.2, 0.42], "40 to 60": [13.5, 0.229, 25.9, 0.46], "60 to 80": [13.7, 0.173, 19.7, 0.47], "80 to 100": [8.9, 0.106, 7.8, 0.36], "100 to 120": [6.7, 0.073, 4.1, 0.26], "120 to 140": [7.6, 0.059, 3.7, 0.24], "140 to 160": [9.2, 0.045, 3.4, 0.23], "160 to 180": [6.9, 0.027, 1.5, 0.16], "180 to 200": [4.9, 0.015, 0.6, 0.09], "200 to 220": [5.2, 0.012, 0.5, 0.07], "220 to 240": [3.1, 0.008, 0.2, 0.05], "240 to 260": [2.0, 0.006, 0.1, 0.05], "260 to 280": [1.8, 0.005, 0.1, 0.05], "280 to 300": [1.7, 0.004, 0.1, 0.03], "300 to 320": [1.2, 0.003, 0.0, 0.03], "320 to 340": [1.3, 0.003, 0.0, 0.03], "340 to 360": [1.1, 0.001, 0.0, 0.02], "360 to 380": [0.5, 0.001, 0.0, 0.03], "380 to 400": [0.1, 0.001, 0.0, 0.02]}}, "run_times": ["r²SCAN+rVV10 relaxation, perturbation theory and Allen–Feldman sums in our DFT code, 6 runs (100 atoms): 844 to 973 s each on 16 vCPUs (AMD EPYC)."]}